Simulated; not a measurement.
{"formula": "CdZnS2", "space_group": "Pmc2_1", "property": "dielectric response", "method": {"name": "r²SCAN perturbation theory, at 0 K", "program": "dft", "known_error": "In our tests against measurements, in r²SCAN, electronic permittivities of main-group and closed-shell compounds were typically 4% too high (65 crystals), and static ones under 20 were 4% off (85, mostly measured at room temperature)."}, "notes": ["The indices and the reflectance, at normal incidence, hold well below the gap and above the vibrations, and the polarisability is by Clausius and Mossotti's relation. A single permittivity is a mean over directions, and the single index and the reflectance follow from the mean electronic permittivity. The principal indices are listed lowest first, and the birefringence is their spread.", "Tensors have x along a and y in the plane of a and b, and a Born tensor is that of the atom at its site's listed position, with a row for each direction of the field. An element's sites are numbered in the structure's order.", "The listed frequencies are harmonic, at Γ and transverse, with each degenerate set given once. Stability away from Γ wasn't calculated.", "The static permittivity is for a cell that keeps its shape, so it leaves out any part from a piezoelectric strain.", "The remaining notes are on the crystal's structure and ground state.", "The gap in r²SCAN is typically 20 to 30% too narrow, by our tests."], "caution": "Some of these results are doubtful; see the notes after them.", "structure": {"cell": {"a": 3.951, "b": 6.937, "c": 6.516}, "sites": [["Cd", "2a", 0, 0.1718, 0], ["Zn", "2b", 0.5, 0.338, 0.4961], ["S", "2a", 0, 0.1803, 0.3903], ["S", "2b", 0.5, 0.3533, 0.8548]], "relaxed_in": "r²SCAN", "starting_structure": "a calculated one from the Alexandria database"}, "values": {"static_permittivity": 8.82, "electronic_permittivity": 5.42, "ionic_permittivity": 3.4, "refractive_index": 2.33, "principal_refractive_indices": [2.31, 2.331, 2.346], "birefringence": 0.036, "reflectance_below_the_gap": 0.159, "electronic_polarisability_Å3_per_formula_unit": 12.7, "static_permittivity_tensor": [[8.73, 0, 0], [0, 8.59, 0], [0, 0, 9.14]], "electronic_permittivity_tensor": [[5.34, 0, 0], [0, 5.43, 0], [0, 0, 5.5]], "born_charges_e": [{"site": "Cd", "mean": 2.15, "tensor": [[2.01, 0, 0], [0, 2.2, -0.05], [0, 0, 2.23]]}, {"site": "Zn", "mean": 2.02, "tensor": [[2.08, 0, 0], [0, 1.91, -0.05], [0, 0.01, 2.07]]}, {"site": "S1", "mean": -2.09, "tensor": [[-2.16, 0, 0], [0, -2.04, -0.05], [0, -0.02, -2.07]]}, {"site": "S2", "mean": -2.07, "tensor": [[-1.93, 0, 0], [0, -2.07, -0.07], [0, -0.06, -2.22]]}], "infrared_active_frequencies_cm-1": [53, 70, 75, 93, 146, 169, 174, 243, 245, 256, 263, 272, 279, 295, 307, 322, 324], "permittivity_that_each_adds": [0.0, 0.01, 0.0, 0.04, 0.06, 0.01, 0.01, 1.1, 1.06, 0.95, 0.05, 0.0, 0.02, 0.03, 0.02, 0.03, 0.0], "other_optical_frequencies_cm-1": [46, 65, 253, 261], "highest_polar_longitudinal_frequency_cm-1": 333}, "ground_state": {"method": "r²SCAN", "program": "dft", "energy_above_hull_meV_per_atom": 13, "magnetic_order": "none"}, "notes_on_the_results": {"notes": ["The k-mesh may be coarse for the vibrations. It wasn't refined further, since a small error in their forces would change the static permittivity by under 4%.", "Of the 3.40 that the ions add to the mean permittivity, 1.10 comes from the vibration at 243 cm⁻¹ (kinetic energy 73% S, 16% Zn and 11% Cd), 1.06 from that at 245 cm⁻¹ (75% S, 15% Zn and 10% Cd) and 0.95 from that at 256 cm⁻¹ (72% S and 21% Zn). The polar vibrations' mean frequency, weighted by what each adds and taken over inverse squares, is 244 cm⁻¹. That leaves out those under 146 cm⁻¹, which together add only 0.05.", "The lowest optical vibration's kinetic energy is 84% Cd and 16% S, and the highest one's 96% S."]}, "run_times": {"this_property": ["r²SCAN DFPT Γ-point phonons, permittivity and Born charges with their ground state (8 atoms, 90 k-points, further k-points of its own for the field's response): 36 s on 16 vCPUs (AMD EPYC)."]}}